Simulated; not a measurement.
{"material": "amorphous SiO₂/largely crystalline HfO₂ with an oxide layer of 75% Lu and 25% Ti", "family": "dipole layers between amorphous silica and largely crystalline hafnia", "design": {"dopant": "Lu", "codopant": "Ti", "share": 25}, "added_cations_1e14_per_cm2": {"Lu": 5.44, "Ti": 1.81}, "method": "Learned potentials made this structure. NEP89 quenched the two films, and PET-MAD relaxed them, and then, with every mass set to 25 u, melted the middle of the stack at 5000 K, held it at 3200 K for 4.5 ps, cooled it to 1400 K in 9 ps and then to 100 K, and relaxed it. r²SCAN at 500 eV (PAW, Γ point, dipole correction) then relaxed it for up to 12 steps, towards 0.12 eV/Å. Atoms tagged 0 stayed where the potentials put them, and those tagged 2 moved as one body. The undoped stacks' and crystalline oxides' values were calculated beforehand in the DFT code, with the same PAW files. A threshold shift is the vacuum step of a blank, which is the same stack with a layer of HfO₂, less this stack's.", "check_against_measurements": "This method missed its check: for six elements, differences between mean shifts were 0.32 V off, where 0.25 was allowed and predicting no change gives 0.44. That supports a large change's direction, and not its size. The other quantities are unchecked. No measured shift was compared for Lu. Measured with Ti alone, in other stacks: about +0.25 V for 1 nm of its oxide (Maeng et al., Applied Physics Letters 96, 082905, 2010).", "limits": "There is no silicon channel, gate metal or fixed charge, and the layer was put at the interface by hand. The potentials have no explicit long-range electrostatics. PET-MAD's energies favour large dipoles more than r²SCAN's do, so it probably exaggerates differences between layers. The slab's free faces can set its gap. The melt's height is fixed by an assumed volume for each oxide, which the added thickness mostly repeats.", "note": "This is one small glass. Its step scatters from glass to glass by 0.6 to 1.2 V, depending on the layer, so only the mean of many is a prediction. A state's shares are as the DFT code divides it among the atoms, and another division would give other shares.", "zero_of_the_shifts": "The blank only adds HfO₂ to HfO₂, which should shift nothing, yet its vacuum step lies 0.26 ± 0.05 V from that of the stack with no layer, for an unknown cause. So the zero of these shifts is unsure by about that much, and those from the blank were mostly more negative than the measured ones. This layer's mean shift is negative from the blank and positive from the stack with no layer, so the calculation doesn't show which way it moves a threshold.", "threshold_shift_of_all_cells_V": {"mean": -0.221, "standard_error": 0.071, "cells": 128, "mean_from_the_stack_with_no_layer": 0.044}, "r2SCAN": {"vacuum_step_hafnia_less_silica_eV": -1.371, "slab_gap_eV": 3.496, "highest_filled_state_shares": {"O": 0.95, "Si": 0.0, "Hf": 0.04, "Lu": 0.01, "Ti": 0.0}, "lowest_empty_state_shares": {"O": 0.2, "Si": 0.0, "Hf": 0.03, "Lu": 0.01, "Ti": 0.76}, "threshold_shift_V": 0.344, "largest_force_left_eV_per_angstrom": 0.075, "dopants": {"Lu": {"effective_coordination_number": 5.03, "oxygen_bond_angstrom": 2.183, "share_of_its_oxygens_on_Si": 0.25, "share_of_its_oxygens_on_Hf": 0.82}, "Ti": {"effective_coordination_number": 4.06, "oxygen_bond_angstrom": 1.861, "share_of_its_oxygens_on_Si": 0.0, "share_of_its_oxygens_on_Hf": 0.71}}, "Si_O_Si_bridges": 44, "oxygens_on_one_Si": 8, "O_O_bonds": 0}, "structure_from_the_learned_potentials": {"cell_angstrom": [10.5, 10.5, 29.0], "elements": "O Si O Si O O O O O O Si O Si O O O O Si O Si O O O Si O O Si O O O O Si Si Si O O Si O Si O O O O O O O Si Si Si O Si O Si Si O Si O O O O Si O Si Si O O O O O O Si O O Hf O O O O O O O Hf O O Hf O O Hf Hf Hf Hf O O O O O Hf O O O O O Hf O Hf Hf Hf O Hf O Hf Hf O O O Hf O Hf Hf O O O O Hf O O O O O O Hf O O Hf O O Hf O O Hf Hf O O O O O O O O Lu Lu Lu O Lu O Ti O Lu O O Ti O Lu O O", "tags": "100011000101101101011011100110011111000111001110001001111000010000000100112112122211122211122211212112212121122112112112212212222112221121122211111111111111111111111", "positions_angstrom": [[1.62, 3.345, 10.055], [8.499, 0.38, 6.417], [6.005, 5.307, 8.009], [9.253, 5.872, 6.952], [5.87, 1.268, 12.284], [6.811, 3.868, 10.086], [2.183, 1.842, 8.198], [8.112, 10.235, 7.86], [0.698, 2.908, 6.277], [3.81, 1.911, 10.676], [9.8, 2.844, 7.124], [7.532, 6.384, 10.332], [1.008, 2.037, 9.295], [5.594, 0.103, 7.391], [0.504, 2.97, 16.8], [8.298, 4.445, 12.22], [1.512, 9.627, 7.866], [4.275, 0.941, 11.885], [10.091, 1.973, 8.461], [8.045, 7.594, 9.352], [4.249, 4.171, 9.612], [7.318, 10.379, 5.405], [6.613, 0.804, 9.863], [3.194, 3.423, 10.602], [7.507, 9.703, 11.864], [7.854, 5.862, 6.12], [1.434, 7.113, 6.103], [10.064, 9.926, 12.256], [2.799, 8.345, 9.832], [1.994, 0.681, 5.837], [9.397, 4.352, 7.491], [8.904, 8.872, 11.757], [10.11, 0.995, 11.714], [7.858, 7.353, 13.968], [8.922, 7.623, 12.782], [2.214, 8.791, 12.446], [5.011, 2.874, 6.202], [5.503, 6.865, 5.902], [4.252, 7.87, 5.91], [6.804, 8.67, 9.048], [8.574, 1.505, 11.538], [0.607, 0.958, 10.444], [9.069, 6.907, 8.215], [4.816, 9.271, 5.194], [9.152, 8.428, 10.249], [0.437, 1.648, 12.926], [7.205, 5.029, 11.218], [2.5, 8.381, 8.258], [2.096, 2.129, 6.593], [8.59, 2.023, 6.395], [3.347, 8.6, 11.348], [5.71, 4.23, 5.621], [5.738, 3.947, 8.885], [5.176, 6.639, 12.91], [5.9, 5.404, 12.156], [7.125, 0.718, 11.414], [6.338, 7.679, 13.508], [1.685, 7.072, 7.722], [0.053, 6.23, 5.984], [9.991, 10.393, 6.111], [1.025, 9.971, 6.336], [2.964, 3.944, 12.122], [6.66, 10.376, 8.572], [6.28, 5.552, 6.408], [3.852, 8.416, 7.376], [5.303, 1.534, 5.32], [3.381, 3.003, 6.168], [5.571, 2.79, 7.747], [1.128, 8.597, 5.508], [7.735, 5.87, 14.64], [5.718, 0.02, 5.768], [2.946, 6.941, 5.417], [3.082, 0.332, 17.879], [6.042, 6.498, 15.99], [6.435, 9.241, 21.986], [5.42, 8.22, 16.61], [4.97, 7.927, 19.505], [6.433, 3.994, 21.988], [6.694, 2.917, 18.394], [8.185, 3.668, 23.799], [8.185, 8.919, 23.799], [4.683, 5.108, 22.281], [1.156, 5.358, 20.147], [1.241, 0.118, 20.134], [2.993, 1.482, 19.653], [9.934, 9.242, 21.983], [1.192, 1.226, 23.746], [8.184, 10.357, 22.273], [8.237, 4.399, 18.093], [1.021, 4.059, 18.473], [10.18, 8.044, 15.964], [9.937, 1.267, 21.792], [4.686, 1.226, 23.745], [2.931, 3.995, 21.988], [7.852, 3.784, 16.22], [8.907, 1.56, 15.398], [4.685, 10.356, 22.274], [4.65, 0.02, 20.066], [1.182, 3.666, 23.806], [2.533, 5.456, 18.006], [1.794, 1.366, 15.212], [6.434, 6.518, 21.796], [2.934, 7.772, 23.378], [8.108, 5.295, 20.094], [2.933, 2.519, 23.373], [1.914, 3.052, 13.579], [9.934, 2.521, 23.374], [4.88, 1.83, 15.97], [10.021, 1.359, 19.711], [1.18, 8.919, 23.8], [1.184, 5.106, 22.281], [9.985, 6.862, 19.637], [2.935, 3.656, 15.227], [2.936, 1.272, 21.786], [4.276, 7.352, 11.8], [2.916, 6.757, 19.577], [4.68, 3.666, 23.802], [6.675, 6.87, 19.772], [4.665, 9.334, 18.102], [9.937, 3.991, 21.987], [8.177, 1.229, 23.743], [1.223, 7.878, 19.938], [1.19, 6.478, 23.75], [1.183, 10.358, 22.273], [10.324, 0.54, 17.859], [2.939, 6.522, 21.794], [2.932, 9.246, 21.991], [9.934, 6.518, 21.796], [8.186, 6.478, 23.752], [6.897, 6.024, 17.874], [6.297, 1.293, 19.669], [6.432, 1.268, 21.787], [4.685, 8.916, 23.799], [6.435, 7.77, 23.378], [8.184, 0.555, 20.103], [1.285, 2.6, 19.838], [9.934, 7.774, 23.375], [4.64, 5.457, 20.085], [6.237, 0.26, 17.923], [6.432, 2.521, 23.371], [8.186, 5.108, 22.279], [4.684, 6.475, 23.756], [9.455, 3.075, 18.966], [4.66, 2.551, 19.944], [10.16, 8.115, 17.897], [4.3, 9.929, 11.306], [0.44, 9.791, 15.508], [2.961, 8.145, 18.018], [2.997, 2.927, 17.975], [2.825, 5.734, 15.752], [1.505, 10.265, 13.66], [4.748, 4.142, 18.481], [1.095, 6.877, 15.432], [8.864, 3.991, 14.192], [4.479, 6.278, 14.345], [3.186, 2.099, 16.294], [8.287, 8.212, 15.263], [1.304, 9.398, 18.394], [9.982, 5.478, 18.054], [0.406, 4.159, 14.013], [0.009, 1.33, 16.188], [4.772, 5.22, 16.643], [6.951, 1.786, 16.466], [8.273, 7.934, 19.848], [3.209, 1.126, 13.091]]}, "structure_after_r2SCAN": {"cell_angstrom": [10.5, 10.5, 29.0], "elements": "O Si O Si O O O O O O Si O Si O O O O Si O Si O O O Si O O Si O O O O Si Si Si O O Si O Si O O O O O O O Si Si Si O Si O Si Si O Si O O O O Si O Si Si O O O O O O Si O O Hf O O O O O O O Hf O O Hf O O Hf Hf Hf Hf O O O O O Hf O O O O O Hf O Hf Hf Hf O Hf O Hf Hf O O O Hf O Hf Hf O O O O Hf O O O O O O Hf O O Hf O O Hf O O Hf Hf O O O O O O O O Lu Lu Lu O Lu O Ti O Lu O O Ti O Lu O O", "tags": "100011000101101101011011100110011111000111001110001001111000010000000100112112122211122211122211212112212121122112112112212212222112221121122211111111111111111111111", "positions_angstrom": [[1.63, 3.372, 10.037], [8.499, 0.38, 6.417], [6.005, 5.307, 8.009], [9.253, 5.872, 6.952], [5.942, 1.314, 12.243], [6.818, 3.88, 10.078], [2.183, 1.842, 8.198], [8.112, 10.235, 7.86], [0.698, 2.908, 6.277], [3.858, 1.966, 10.638], [9.8, 2.844, 7.124], [7.566, 6.421, 10.327], [1.015, 2.062, 9.285], [5.594, 0.103, 7.391], [0.563, 3.197, 16.679], [8.345, 4.474, 12.165], [1.512, 9.627, 7.866], [4.35, 0.998, 11.834], [10.091, 1.973, 8.461], [8.062, 7.624, 9.338], [4.246, 4.217, 9.564], [7.318, 10.379, 5.405], [6.664, 0.841, 9.836], [3.211, 3.467, 10.562], [7.598, 9.758, 11.827], [7.854, 5.862, 6.12], [1.434, 7.113, 6.103], [10.152, 9.972, 12.228], [2.8, 8.381, 9.825], [1.994, 0.681, 5.837], [9.397, 4.352, 7.491], [8.999, 8.935, 11.686], [10.179, 1.044, 11.702], [7.956, 7.473, 13.857], [9.03, 7.659, 12.675], [2.332, 8.862, 12.444], [5.011, 2.874, 6.202], [5.503, 6.865, 5.902], [4.252, 7.87, 5.91], [6.801, 8.686, 9.057], [8.647, 1.554, 11.507], [0.663, 0.972, 10.428], [9.069, 6.907, 8.215], [4.816, 9.271, 5.194], [9.194, 8.491, 10.172], [0.526, 1.71, 12.89], [7.237, 5.054, 11.182], [2.5, 8.381, 8.258], [2.096, 2.129, 6.593], [8.59, 2.023, 6.395], [3.42, 8.662, 11.302], [5.71, 4.23, 5.621], [5.738, 3.947, 8.885], [5.261, 6.728, 12.807], [5.943, 5.432, 12.127], [7.2, 0.768, 11.376], [6.44, 7.764, 13.372], [1.685, 7.072, 7.722], [0.053, 6.23, 5.984], [9.991, 10.393, 6.111], [1.025, 9.971, 6.336], [3.023, 4.021, 12.067], [6.66, 10.376, 8.572], [6.28, 5.552, 6.408], [3.852, 8.416, 7.376], [5.303, 1.534, 5.32], [3.381, 3.003, 6.168], [5.571, 2.79, 7.747], [1.128, 8.597, 5.508], [7.844, 6.025, 14.584], [5.718, 0.02, 5.768], [2.946, 6.941, 5.417], [3.191, 0.6, 17.691], [6.132, 6.717, 15.878], [6.545, 9.49, 21.837], [5.524, 8.457, 16.465], [5.077, 8.172, 19.349], [6.543, 4.244, 21.838], [6.834, 3.134, 18.311], [8.296, 3.917, 23.649], [8.295, 9.169, 23.65], [4.793, 5.358, 22.132], [1.237, 5.602, 20.006], [1.354, 0.354, 19.962], [3.094, 1.717, 19.514], [10.044, 9.492, 21.834], [1.302, 1.475, 23.597], [8.294, 10.606, 22.124], [8.354, 4.642, 17.998], [1.116, 4.3, 18.361], [10.229, 8.196, 15.857], [10.047, 1.517, 21.643], [4.796, 1.475, 23.596], [3.041, 4.245, 21.839], [7.944, 3.991, 16.152], [9.01, 1.826, 15.207], [4.795, 10.605, 22.125], [4.742, 0.245, 19.91], [1.292, 3.915, 23.657], [2.599, 5.714, 17.865], [1.89, 1.544, 15.149], [6.544, 6.768, 21.647], [3.044, 8.021, 23.228], [8.201, 5.537, 19.956], [3.043, 2.768, 23.224], [1.975, 3.163, 13.526], [10.044, 2.771, 23.225], [5.002, 2.143, 15.914], [10.134, 1.604, 19.577], [1.29, 9.168, 23.651], [1.294, 5.356, 22.131], [10.094, 7.114, 19.496], [2.994, 3.84, 15.136], [3.046, 1.522, 21.637], [4.375, 7.414, 11.675], [3.024, 7.008, 19.406], [4.79, 3.915, 23.652], [6.778, 7.113, 19.628], [4.767, 9.566, 17.947], [10.047, 4.24, 21.838], [8.287, 1.478, 23.594], [1.338, 8.126, 19.759], [1.3, 6.728, 23.601], [1.293, 10.608, 22.124], [10.365, 0.79, 17.719], [3.049, 6.771, 21.644], [3.042, 9.496, 21.842], [10.044, 6.767, 21.647], [8.296, 6.727, 23.602], [7.008, 6.258, 17.735], [6.405, 1.502, 19.533], [6.542, 1.518, 21.638], [4.795, 9.165, 23.65], [6.545, 8.019, 23.229], [8.295, 0.798, 19.965], [1.399, 2.84, 19.716], [10.044, 8.024, 23.226], [4.751, 5.7, 19.928], [6.344, 0.486, 17.781], [6.542, 2.77, 23.222], [8.296, 5.357, 22.129], [4.794, 6.725, 23.606], [9.588, 3.342, 18.88], [4.768, 2.767, 19.807], [10.22, 8.354, 17.776], [4.366, 9.995, 11.228], [0.567, 9.93, 15.5], [3.068, 8.4, 17.848], [3.084, 3.192, 17.864], [2.899, 5.916, 15.624], [1.629, 10.362, 13.634], [4.894, 4.347, 18.352], [1.141, 7.05, 15.309], [8.953, 4.11, 14.143], [4.547, 6.46, 14.244], [3.289, 2.299, 16.233], [8.36, 8.418, 15.099], [1.384, 9.649, 18.184], [10.078, 5.725, 17.9], [0.486, 4.291, 13.895], [0.097, 1.569, 16.061], [4.848, 5.472, 16.546], [7.065, 2.015, 16.363], [8.37, 8.17, 19.727], [3.313, 1.19, 13.061]]}, "run_times": ["melt and quench of 2 cells with the learned potential PET-MAD, 64 runs (165 atoms): 2,186 to 5,502 s each on 4 vCPUs (AMD EPYC, Intel Xeon).", "r²SCAN relaxation, 128 runs (165 atoms): 105 to 862 s each on 16 vCPUs (AMD EPYC, Intel Xeon).", "HSE06 single point, 4 runs (165 atoms): 472 to 562 s each on 16 vCPUs (AMD EPYC)."]}